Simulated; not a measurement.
{"formula": "Sc2PdCu2", "space_group": "P4/mbm", "property": "plasma frequency and Fermi velocity", "method": {"name": "r²SCAN", "program": "The DFT code and BoltzTraP2 26.3.1", "known_error": "In our tests on 28 metals, its plasma frequencies missed the measured ones by 13% in the median and were mostly too high, most of all in the magnets Fe and FeSn, at 1.7 and 2.6 times the measured."}, "notes": ["BoltzTraP2 interpolated the bands from 810 irreducible k-points. The sums over the Fermi surface are at 300 K, without spin–orbit coupling. The plasma frequency is Drude's, unscreened. All electrons are taken to have one mean free path λ, which isn't calculated. Correlations that make electrons heavier are left out."], "caution": "The crystal's structure or ground state is in some doubt; see the notes after the results.", "values": {"plasma_frequency_eV": 4.22, "rms_fermi_velocity_1e5_m_per_s": 4.01, "resistivity_times_mean_free_path_1e-16_ohm_m2": 12.2, "lowest_plasma_frequency_eV": 3.94, "highest_plasma_frequency_eV": 4.35, "resistivity_times_mean_free_path_along_best_axis_1e-16_ohm_m2": 11.9, "resistivity_times_mean_free_path_along_worst_axis_1e-16_ohm_m2": 12.4}, "structure": {"cell": {"a": 6.899, "c": 3.473}, "sites": [["Sc", "4g", 0.1782, 0.6782, 0], ["Pd", "2b", 0, 0, 0.5], ["Cu", "4h", 0.3773, 0.8773, 0.5]], "relaxed_in": "r²SCAN", "starting_structure": "a calculated one from the Alexandria database"}, "ground_state": {"method": "r²SCAN", "program": "dft", "energy_above_hull_meV_per_atom": 97, "magnetic_order": "none"}, "notes_on_the_results": {"notes": ["The plasma frequency is 4.35 eV in the ab plane and 3.94 along c, with a root mean square of 4.22. On their own k-mesh, these sums have 0.70 states per eV and atom at the Fermi level.", "The resistivity times λ is 12.4 × 10⁻¹⁶ Ω m² in the ab plane and 11.9 along c, with a harmonic mean of 12.2.", "The remaining notes are on the crystal's structure and ground state.", "Another structure of this formula, one from Alexandria in space group I4/mmm, lies 86 meV per atom below the crystal."]}, "run_times": {"this_property": ["r²SCAN single point with band energies (10 atoms, 252 k-points, bands at 60 k-points): 24 s on 4 vCPUs (Intel Xeon).", "r²SCAN single point with band energies, 6 runs (10 atoms, 252 k-points): from 7 s to 40 s (both of those: bands at 320 k-points) on 16 vCPUs, summing to 2.2 min.", "BoltzTraP2, band interpolation and Boltzmann transport, 4 runs (10 atoms, 10 bands): from 6 s (60 irreducible k-points) to 11 s (810 irreducible k-points) on 4 vCPUs (AMD EPYC), summing to 31 s.", "Together these used 39 vCPU-minutes."]}}